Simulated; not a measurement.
{"formula": "Eu2SnS4", "space_group": "Pbam", "property": "electric field gradients and quadrupole couplings", "method": {"name": "r²SCAN+rVV10", "program": "dft", "known_error": "In our tests on 74 crystals, none a known magnet or with a U, 83 quadrupole couplings lay typically 10% from the measured ones, but small ones can be far off, and in four salts with nearly degenerate d orbitals Fe's Mössbauer splittings were mostly 1.6 to 3 times too large."}, "notes": ["The gradients are for atoms at rest. Vzz is the tensor's principal value of largest size. A coupling is the size of eQVzz/h, for the isotope's tabulated quadrupole moment Q (Stone, IAEA, INDC(NDS)-0833, 2021). A site's number counts its element's sites in the structure's order.", "Spin–orbit coupling is left out, which can move the gradients at and beside Eu and Sn. In our tests it moved some heavy elements' by next to nothing, and Bi's in Bi₂Se₃ by over half.", "We haven't compared a gradient at Eu with measurement, so the known error doesn't cover it.", "The gradients are those of the magnetic state, whose order, uneven filling of the orbitals or slight distortion can give a site a gradient or an asymmetry that the structure's symmetry forbids. Where it makes a site's atoms differ, the largest is given. An NQR line leaves out the hyperfine field of that order, which would split it.", "The remaining notes are on the crystal's structure and ground state.", "r²SCAN can make the volume of a compound of divalent Eu 5% too small."], "caution": "Some of these results are doubtful; see the notes after them.", "values": {"sites": {"Eu": {"Vzz_1e21_V_per_m2": -8.55, "asymmetry": 0.36, "isotope": "151Eu", "quadrupole_coupling_size_MHz": 187, "highest_NQR_line_MHz": 54.7}, "Sn": {"Vzz_1e21_V_per_m2": -10.4, "asymmetry": 0.31}, "S1": {"Vzz_1e21_V_per_m2": -6.93, "asymmetry": 0.94, "Vzz_axis": "towards a neighbouring Eu", "isotope": "33S", "quadrupole_coupling_size_MHz": 11.6, "highest_NQR_line_MHz": 6.61}, "S2": {"Vzz_1e21_V_per_m2": 8.75, "asymmetry": 0.14, "Vzz_axis": "towards a neighbouring Sn", "isotope": "33S", "quadrupole_coupling_size_MHz": 14.7, "highest_NQR_line_MHz": 7.36}}}, "structure": {"cell": {"a": 7.179, "b": 11.465, "c": 4.062}, "sites": [["Eu", "4g", 0.0902, 0.3182, 0], ["Sn", "2b", 0, 0, 0.5], ["S", "4g", 0.233, 0.0536, 0], ["S", "4h", 0.1288, 0.794, 0.5]], "relaxed_in": "r²SCAN+rVV10", "starting_structure": "a measured one from the Crystallography Open Database"}, "ground_state": {"method": "r²SCAN+rVV10", "program": "dft", "energy_above_hull_meV_per_atom": 16, "magnetic_order": "antiferromagnetic"}, "notes_on_the_results": {"notes": ["By Löwdin's projections, S1's p orbital along the axis of Vzz holds 1.68 electrons, and the two across it 1.51 each on average; S2's p orbital along the axis of Vzz holds 1.41 electrons, and the two across it 1.62 each on average. These counts move charge from anions to cations, so they compare only between sites with like neighbours, and to about 0.03 electron. In our tests such counts followed large changes of a gradient, but not always those of about 10%.", "At Eu and Sn, a coarser mesh of k-points may change the gradient by up to a quarter, or by 0.04 × 10²¹ V/m² where it is small.", "Where the asymmetry is near 1, Vzz's sign and axis say little.", "The remaining notes are on the crystal's structure and ground state.", "Its volume ends 10% smaller than in the measured structure from which it began, which is beyond the usual error.", "The crystal's relaxation began in space group Pnma with 28 atoms in the primitive cell, and ended within 0.03 Å of the higher symmetry of space group Pbam.", "Learned potentials relaxed some other structures of this formula and put them higher, and DFT didn't calculate them, so one may still be lower.", "r²SCAN puts europium's filled 4f states too high, which often closes a gap. In that functional the crystal's electrons nearly fill whole bands, so the real one may well be a semiconductor.", "Spin–orbit coupling takes the ground state's density of states at the Fermi level from 0.65 to 1.17 per eV per atom. So large a change may come from a sharp peak, and is then unreliable.", "r²SCAN+rVV10 can choose the wrong magnetic order in a metal."]}, "run_times": {"this_property": ["r²SCAN+rVV10 single point with electric field gradients, 2 runs (28 atoms, spin-polarised): 2.5 min (90 k-points) and 6.9 min (180 k-points) on 16 vCPUs (AMD EPYC).", "r²SCAN+rVV10 single point (28 atoms, 144 k-points, spin-polarised): 4.6 min on 16 vCPUs (AMD EPYC).", "Together these used 3.7 vCPU-hours."]}}